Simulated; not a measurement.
{"formula": "CuFeO2", "space_group": "R-3m", "property": "the optical frequencies, with the atoms that move in each", "method": {"name": "lattice dynamics at Γ, starting from the crystal as relaxed in vdW-DF-cx", "program": "VASP 6.6.1", "run_in": "vdW-DF-cx", "as_run": ["VASP calculated the vibrations at Γ from displacements in vdW-DF-cx, for the relaxed crystal, in its magnetic order."], "in_general": "The harmonic frequencies at the zone centre of the primitive cell are calculated in the ground state's own method and magnetic order, for a metal or an insulator. They leave out the longitudinal shift, anharmonicity and the rest of the zone, so they can't show that a crystal is stable. Against 15 or more crystals' measurements, r²SCAN's and HSE06's highest frequency was typically 2 or 3% off, more if soft. Our DFT code gives the force constants, or VASP the forces on displaced atoms, from which our own scripts take them. The scripts impose the crystal's symmetry and the acoustic sum rule, and find the modes.", "caveats": ["The ground state's runs didn't search the filling of the open d or f shell, so a state of lower energy, perhaps with a gap, may have been missed."]}, "notes": ["VASP calculated the vibrations at Γ from displacements in vdW-DF-cx, for the relaxed crystal, in its magnetic order."], "values": {"lowest_optical_vibration_at_Γ_in_cm⁻¹": 133, "highest_vibration_at_Γ_without_the_longitudinal_shift_in_cm⁻¹": 680}, "structure": {"cell": {"a": 2.78, "c": 17.373}, "sites": [["Cu", "3a", 0, 0, 0], ["Fe", "3b", 0, 0, 0.5], ["O", "6c", 0, 0, 0.107]], "relaxed_in": "vdW-DF-cx", "starting_structure": "a measured one from the Crystallography Open Database"}, "notes_on_the_results": {"notes": ["Optical vibrations at Γ in cm⁻¹, each with the element that has the largest share of its kinetic energy: 133 (×2, 58% Cu), 367 (52% Cu), 442 (×2, 100% O), 580 (×2, 68% O), 637 (100% O), 680 (78% O).", "Each element's frequency in cm⁻¹, if one of its atoms moved in every primitive cell, all in step, with the other atoms held, as a root mean square over sites and directions: Cu 202, Fe 346 and O 520. That leaves out the forces between an atom and its own copies, the nearest 2.8 Å away, so an atom that moved alone could be far faster. The root mean square of all the frequencies at Γ, with the three acoustic ones as zero, is 418 cm⁻¹."]}, "run_times": {"this_calculation": ["VASP, vdW-DF-cx forces in one displaced cell for Γ phonons, 4 runs (4 atoms, 5,776 k-points, spin-polarised): 15 to 20 min each on 16 vCPUs, summing to 68 min."]}}